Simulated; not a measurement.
{"formula": "Tl4HfS4", "space_group": "P-1", "property": "band gap", "method": {"name": "HSE06, without phonons or spin–orbit coupling, but for the values that name the coupling", "program": "dft", "known_error": "In our tests on 150 semiconductors to which it gave 1 to 4 eV, HSE06 missed the measured gap by 0.3 eV on average, and was up to about 1 eV too narrow in ionic ones."}, "notes": ["The change that spin–orbit coupling makes to the gap is from HSE06 made self-consistent with it.", "HSE06's band edges weren't searched for again with the coupling, so its gap with that may really be narrower.", "In our tests on 16 gaps under 4 eV, HSE06 with the coupling was 0.2 eV narrower than measured on average, and it can be 1 eV narrower in an ionic crystal.", "Coordinates of k are in the reciprocal axes of the conventional cell."], "caution": "The crystal's structure or ground state is in some doubt; see the notes after the results.", "structure": {"cell": {"a": 9.028, "b": 9.024, "c": 15.434, "alpha": 103.79, "beta": 104.84, "gamma": 90.17}, "sites": [["Tl", "2i", 0.0529, 0.5814, 0.8006], ["Tl", "2i", 0.2205, 0.2248, 0.4003], ["Tl", "2i", 0.2247, 0.5869, 0.5977], ["Tl", "2i", 0.2289, 0.9471, 0.7959], ["Tl", "2i", 0.2292, 0.4007, 0.9931], ["Tl", "2i", 0.3789, 0.595, 0.3916], ["Tl", "2i", 0.3912, 0.206, 0.1937], ["Tl", "2i", 0.3947, 0.7797, 0.9995], ["Tl", "2i", 0.4156, 0.9599, 0.5988], ["Tl", "2i", 0.4207, 0.4008, 0.7996], ["Hf", "1a", 0, 0, 0], ["Hf", "2i", 0.0174, 0.1808, 0.5996], ["Hf", "2i", 0.1717, 0.8097, 0.199], ["S", "2i", 0.0592, 0.5523, 0.4031], ["S", "2i", 0.0674, 0.8936, 0.5779], ["S", "2i", 0.0708, 0.7332, 0.021], ["S", "2i", 0.0871, 0.0818, 0.178], ["S", "2i", 0.0973, 0.2342, 0.7765], ["S", "2i", 0.2353, 0.5387, 0.1947], ["S", "2i", 0.2499, 0.887, 0.3771], ["S", "2i", 0.2727, 0.0709, 0.997], ["S", "2i", 0.2886, 0.2495, 0.6034], ["S", "2i", 0.44, 0.881, 0.1971]], "relaxed_in": "r²SCAN+rVV10", "starting_structure": "a measured one from the Crystallography Open Database"}, "values": {"band_gap_eV": 2.06, "gap_type": "indirect", "valence_top_at": "zone-boundary point k = (0.5, −0.5, 0)", "conduction_bottom_at": "zone-boundary point k = (0.5, 0, 0)", "least_direct_gap_eV": 2.13, "least_direct_gap_at": "zone-boundary point k = (0.5, 0, 0)", "band_gap_with_spin_orbit_eV": 1.94, "least_direct_gap_with_spin_orbit_eV": 2.01}, "ground_state": {"method": "r²SCAN+rVV10", "program": "dft", "energy_above_hull_meV_per_atom": 0, "band_gap_eV": 1.76, "band_gap_with_spin_orbit_eV": 1.63, "magnetic_order": "none"}, "notes_on_the_results": {"notes": ["The remaining notes are on the crystal's structure and ground state.", "Learned potentials relaxed some other structures of this formula and put them higher, and DFT didn't calculate them, so one may still be lower.", "The ground state's band edges weren't searched for again with spin–orbit coupling, so its gap with that may be too wide."]}, "run_times": {"this_property": ["HSE06 single point with band energies, 2 runs (45 atoms, 4 k-points): 60 s (bands at 2 k-points) and 2.1 min (bands at 8 k-points) on 32 vCPUs (Intel Xeon).", "HSE06+SOC single point with band energies (45 atoms, 4 k-points, bands at 2 k-points): 12 min on 32 vCPUs (Intel Xeon).", "Together these used 7.8 vCPU-hours."]}}